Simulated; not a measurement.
{"formula": "CsBeUSe3", "space_group": "Cmcm", "property": "altermagnetism and spin splitting", "method": {"name": "r²SCAN+rVV10", "program": "dft", "known_error": "Its classing of a given order agreed with a second analysis for all 137 antiferromagnets in our tests, and r²SCAN overstated the largest splitting by 40% in the one metal that we set against photoemission (Yang et al., arXiv:2405.12575)."}, "notes": ["These values belong to the calculated collinear order, which may well not be the real one, and another order would have others.", "The remaining notes are on the crystal's structure and ground state.", "A partly filled 5f shell has several states in r²SCAN, and a calculation can end in one that is up to 0.1 eV per atom above the lowest, with another gap and another ranking of the magnetic orders.", "The moments on uranium are the spins alone, without the orbital moment, which opposes the spin and is usually as large or larger. The real moments on uranium, and their order, may be quite different, or they may vanish.", "r²SCAN puts the filled 5f levels of uranium too high and the empty ones too low, so the real gap may be much wider than r²SCAN's.", "With spin–orbit coupling a gap in r²SCAN+rVV10 is usually too narrow, so it needn't be nearer the real one than the gap without.", "r²SCAN+rVV10 can choose the wrong magnetic order, or give one to a crystal that really has none."], "structure": {"cell": {"a": 4.118, "b": 15.716, "c": 11.183}, "sites": [["Cs", "4c", 0, 0.2641, 0.25], ["Be", "4c", 0, 0.544, 0.25], ["U", "4a", 0, 0, 0], ["Se", "4c", 0, 0.9542, 0.25], ["Se", "8f", 0, 0.3811, 0.5815]], "relaxed_in": "r²SCAN+rVV10", "starting_structure": "a calculated one, made by putting other elements into a structure from the Materials Project or the Crystallography Open Database and relaxing it with the learned potential PET-OMat"}, "values": {"is_altermagnet": true, "largest_spin_moment_within_a_sphere_μB": 2.66, "wave_type": "d", "mean_splitting_in_the_top_1_eV_of_filled_states_eV": 0.001, "mean_splitting_in_the_bottom_1_eV_of_empty_states_eV": 0.017, "is_clearly_below_other_sorts_of_order": false, "best_other_order_less_best_altermagnet_meV_per_magnetic_atom": null}, "ground_state": {"method": "r²SCAN+rVV10", "program": "dft", "energy_above_hull_meV_per_atom": 53, "magnetic_order": "antiferromagnetic"}, "notes_on_the_results": {"notes": ["In the calculated order, spins are parallel out to 4.12 Å, and opposed in all of the U–U pairs at 5.59 Å and in all at 6.94 Å. The real crystal's pattern can be another.", "It is an altermagnet, of d-wave type. No translation or inversion takes one spin's atoms to the other's, but a twofold rotation does. So the two spins' bands are split, with a sign that changes across two surfaces through Γ. Of the orders that were searched, the best that isn't an altermagnet came out no higher than it. That compares the best order of each sort on the structure and k-points of the search's rougher runs, and so leaves out what each gains by relaxing. The two oppose about the same shares of the near pairs of spins, so a list of orders by those shares may show them as one. An order that alternates from cell to cell is no altermagnet. For each of the 5 distinct ways to double the cell, the one that is most like this order was also run, with no atom moved from this order's own relaxed structure. The lowest of those, which alternates across the (010) planes, lies within 1 meV per U of it, which is too close to rank.", "The splittings leave out spin–orbit coupling, and are between each band and the same band of the other spin at its k-point. A mean splitting is over a mesh of 251 k-points that is skewed to keep off the planes where symmetry allows no splitting. The largest splitting found in the top 1 eV of the filled states is 0.008 eV, between −0.37 and −0.36 eV from the valence top, at a point near k = (0.21, 0.33, 0.21). Bands are paired in order of energy, which understates a splitting where they cross. Here k is in the reciprocal axes of the conventional cell."]}, "run_times": {"this_property": ["r²SCAN+rVV10 single point with band energies (12 atoms, 120 k-points, bands at 125 k-points, spin-polarised): 2.0 min on 16 vCPUs (Intel Xeon).", "r²SCAN+rVV10 single point, 6 runs (spin-polarised): from 83 s (12 atoms, 80 k-points) to 12 min (24 atoms, 40 k-points) on 16 vCPUs (Intel Xeon), summing to 45 min.", "Together these used 13 vCPU-hours."]}}